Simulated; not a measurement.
{"formula": "Li4IBr2Cl", "space_group": "Pmn2_1", "property": "relaxed structure and formation energy", "method": {"name": "r²SCAN+rVV10", "program": "dft"}, "notes": ["A learned potential took the relaxation's first steps, and DFT finished it. No distortion of lower symmetry was looked for, except any that an order of spins or orbitals brings, so the crystal may be unstable against one.", "The values with spin–orbit coupling rest on a further run, with no atom moved. All the others leave it out.", "The hull is built from a list of measured and predicted phases of these elements, in the same method. Most of those were relaxed by a learned potential and then loosely by DFT, which in a few left the potential's cell as it was.", "A label such as Li1 counts that element's sites, in the structure's order.", "The formation energy is relative to bcc Li, solid I₂, solid Br₂ and Cl₂ molecules.", "Our list of phases has no other structure of this formula, so none was compared.", "The gap of a halide in r²SCAN+rVV10 is typically 25 to 35% too narrow, by our tests.", "With spin–orbit coupling a gap in r²SCAN+rVV10 is usually too narrow, so it needn't be nearer the real one than the gap without."], "values": {"formation_energy_eV_per_atom": -1.723, "energy_above_hull_meV_per_atom": 18, "cohesive_energy_eV_per_atom": 3.25, "band_gap_eV": 5.38, "gap_is_direct": true, "least_direct_gap_eV": 5.38, "density_g_per_cm3": 2.9, "volume_Å3_per_atom": 25.03, "magnetic_order": "none", "formation_energy_with_spin_orbit_eV_per_atom": -1.717, "band_gap_with_spin_orbit_eV": 5.15, "least_direct_gap_with_spin_orbit_eV": 5.15, "dimensions_of_bonding": 3, "is_polar": true, "nearest_neighbours_Å": {"Li–Cl": 2.36, "Li–Br": 2.51, "Li–I": 2.74}, "neighbours": {"Li1": "1 Cl at 2.39 Å, 2 Br at 2.55 Å and 1 I at 2.78 Å [LiClBr₂I tetrahedron, angles 102 to 119°]", "Li2": "1 Cl at 2.36 Å, 2 Br at 2.52 Å and 1 I at 2.74 Å [LiClBr₂I tetrahedron, angles 103 to 115°]", "Li3": "1 Cl at 2.36 Å, 2 Br at 2.51 and 2.52 Å and 1 I at 2.74 Å [LiClBr₂I tetrahedron, angles 104 to 115°]", "I": "4 Li (3 at 2.74 and 1 at 2.78 Å)", "Br": "4 Li (1 at 2.51, 2 at 2.52 and 1 at 2.55 Å)", "Cl": "4 Li (3 at 2.36 and 1 at 2.39 Å)"}, "shortest_distances_of_other_pairs_Å": {"Li–Li": 3.77}, "lowest_mixture_of_other_formulas": [{"formula": "LiBr", "space_group": "Fm-3m", "share_of_atoms": 0.5, "formation_energy_eV_per_atom": -1.736, "structure_is_from": "the Materials Project"}, {"formula": "LiCl", "space_group": "Fm-3m", "share_of_atoms": 0.25, "formation_energy_eV_per_atom": -2.126, "structure_is_from": "the Materials Project"}, {"formula": "LiI", "space_group": "Fm-3m", "share_of_atoms": 0.25, "formation_energy_eV_per_atom": -1.365, "structure_is_from": "the Materials Project"}], "energy_above_that_mixture_meV_per_atom": 18}, "structure": {"cell": {"a": 8.284, "b": 7.237, "c": 6.678}, "sites": [["Li", "2a", 0, 0.1442, 0], ["Li", "2a", 0, 0.8005, 0.4355], ["Li", "4b", 0.2276, 0.6653, 0.9578], ["I", "2a", 0, 0.1535, 0.5836], ["Br", "4b", 0.2477, 0.338, 0.0819], ["Cl", "2a", 0, 0.8231, 0.0827]], "relaxed_in": "r²SCAN+rVV10", "before_relaxation": {"source": "a calculated one from the Alexandria database", "space_group": "Pmn2_1", "cell": {"a": 8.451, "b": 7.297, "c": 6.815}, "sites": [["Li", "2a", 0, 0.147, 0], ["Li", "2a", 0, 0.8032, 0.4388], ["Li", "4b", 0.2276, 0.6672, 0.9621], ["I", "2a", 0, 0.1573, 0.5884], ["Br", "4b", 0.2495, 0.337, 0.087], ["Cl", "2a", 0, 0.8244, 0.0872]]}}, "notes_on_the_results": {"notes": ["Through its 1 I, 2 Br and 1 Cl, each Li shares corners with 12 Li (Li–Cl/Br/I–Li 106 to 113°).", "No moments survive from a start with parallel spins.", "The band gap is direct, at Γ. The valence bands are as high at a point near k = (0, 0, 0.23), to within 0.01 eV. Here k is in the reciprocal axes of the conventional cell."], "on_the_method": {"known_error": "On compounds with a large volume per atom in our tests, it missed measured formation enthalpies by 0.06 eV per atom and volumes by 1.7% on average. Its competing phases and elements may have used any of our builds. Put on one zero, their energies agreed within 0.13 meV per atom in nine of ten, but about one magnetic run in fifty ended in another state."}}, "run_times": {"relaxation_and_ground_state": ["The learned potential PET-MAD, first guess at the structure, which DFT may not use (16 atoms): 15 s on 4 vCPUs (AMD EPYC).", "r²SCAN+rVV10 single point, 3 runs (16 atoms): from 20 s (3×3×3 k-mesh) to 37 s (24 k-points, spin-polarised) on 4 vCPUs (Intel Xeon), summing to 93 s.", "r²SCAN+rVV10 relaxation (16 atoms, 24 k-points, 4 steps): 10 s on 16 vCPUs (Intel Xeon).", "r²SCAN+rVV10 single point with band energies, 2 runs (16 atoms, 24 k-points): 10 s (bands at 29 k-points) and 15 s (bands at 73 k-points) on 16 vCPUs (Intel Xeon).", "r²SCAN+rVV10+SOC single point with band energies, 2 runs (16 atoms, 3×3×3 k-mesh): 17 s (bands at 13 k-points) and 22 s (with a search for the band edges over many further k-points) on 16 vCPUs (Intel Xeon).", "Together these used 27 vCPU-minutes."]}}